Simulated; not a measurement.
{"title": "Dissociative adsorption, on bare Mo(110): CCTBA dissociates at its Co–C bond", "sort": "dissociative adsorption", "process": "Steps of this sort occur in chemical vapour and atomic layer deposition. These molecules and this surface are one of many combinations that were calculated for comparison, and need not be a working process.", "equation": "CCTBA → CO* + C₁₁H₁₀Co₂O₅*", "notation": "A star marks what is bound to the surface.", "surface": "bare Mo(110)", "molecules": ["CCTBA, dicobalt hexacarbonyl tert-butylacetylene"], "series": [{"series": "on several surfaces: CCTBA dissociates at its Co–C bond", "what_changes": "the surface", "here": "bare Mo(110)"}], "method": {"slab": "The slab was cut from the bulk crystal, with 4 atomic layers. The lowest 2 are held at the bulk's places. The cell has r²SCAN+rVV10's own lattice constants. For this record DFT relaxed all but the 32 held atoms of the slab's 64 (Mo₆₄), in a periodic cell of 10.89 by 10.89 Å at 109° (1.12 nm²) that is 30 Å high.", "dft": "Plane-wave PAW DFT in our DFT code, with a cutoff of 540 eV (around which the plane waves fade out), a 3×3 mesh of k-points centred on Γ, Gaussian smearing of 0.2 eV and a dipole correction. Each gas is one molecule in a box, at the same cutoff. Structures were converged on r²SCAN+rVV10's own forces, to 0.03 eV/Å unless a doubt says otherwise, by our optimiser, in which a learned potential only chooses the next point. Each energy is then a single point with a search for lower electronic states, magnetic ones included. The values in rev-vdW-DF2 and RPBE are such single points on r²SCAN+rVV10's structures, and not those methods' own minima or saddles. RPBE has no dispersion term, so can put a state that dispersion binds, as it does a large adsorbed molecule, far too high.", "search": "Paths were searched with the potential PET-MAD (PET-MAD-S 1.6, learned from r²SCAN without spin), with D3(BJ) added. From 2 choices of reacting atoms it relaxed 288 poses with the bonds half made, tried to climb from 42 of them to saddles, and drove the bonds from 20 other starts, and found 16 paths, repeats included. The choices were of these sorts: over one Mo atom; with the molecule's Co brought to a Mo atom bonded to ten Mo, and its C to a Mo atom bonded to ten Mo. A second learned potential made 159 further searches for saddles and relaxed 200 poses of the adsorbed gas. The path that is given began as the second potential's proposal. 4 of the lowest paths were then tried in DFT. The record gives one that runs downhill from the gas if there is one, and otherwise the lowest, preferring those without side reactions. Each saddle has a negative curvature in DFT, and was followed down on both sides. A lower path, or another reaction altogether, may exist. Any barrier between the gas and the path's start wasn't searched for in DFT.", "zero_point_terms": "They are harmonic, from the vibrations of 9 atoms at and around the reacting bonds, with all the others held. Each is for r²SCAN+rVV10's own states, and needn't suit a method whose value is between others. None is given for a value whose free molecule isn't wholly among those atoms. ", "warnings": "The optimiser's points go through the program's interface for dynamics, which can warn of a trajectory's energy whenever the search jumps to an unrelated structure. A real change of electronic state at a given structure shows against its single point, and is then listed as a doubt."}, "known_errors": ["This sort of step missed our check against measurements. Against 10 barriers from the gas to the dissociation of H₂, CH₄ and NH₃ on elemental metals, derived from experiments, r²SCAN+rVV10 was off by 0.34 eV on average (55% of their mean size), and too low in 9. Of 24 differences over 0.3 eV between those cases, r²SCAN+rVV10 had the right sign in 24, and was off by 0.26 eV (35%) on average. Most of the references are for a rigid face, where ours relaxes. That of H₂ on Ru is on the way in from the gas, where ours is a later saddle. No precursor was checked.", "In 97 random steps of this kind, searched with one potential, a second search with twice the tries found a path more than 0.1 eV lower, or one with no barrier, in 16, where barriers averaged 0.9 eV. Three slower ones hadn't ended, and neither search can find a mechanism that wasn't among its routes.", "On our structures, mostly of non-metals, VASP's single points repeated 133 of r²SCAN+rVV10's barriers to 0.008 eV on average (1% of their mean size), and 159 reaction energies to 0.012 eV (1%). A finer k-mesh moved such values by under 0.01 eV on average (under 1%), and by 0.17 eV at most.", "Energies are electronic ones, extrapolated to no smearing, with no zero-point, thermal or entropy terms and no spin–orbit coupling. They hold for this slab and coverage, and the slab's size wasn't varied for this case."], "doubts": ["Some of these results are doubtful; see the notes after them."], "reacting_bonds": {"site_and_mechanism": "over one Mo atom", "bonds_to_break": ["Co71–C72"], "pairs_that_the_search_drew_together": ["Co71–Mo52", "C72–Mo52"]}, "outcome": "One saddle was found on the path.", "values": [{"quantity": "barrier", "definition": "The energy of the saddle less that of the path's start.", "eV": {"r²SCAN+rVV10": 0.54, "rev-vdW-DF2": 0.51, "RPBE": 0.34}, "agreement": "The slab's 2 methods with dispersion span 0.03 eV, or 6% of r²SCAN+rVV10's value.", "zero_point_term_to_add_eV": {"r²SCAN+rVV10": 0.0}}, {"quantity": "saddle's energy from the gas", "definition": "The energy of the saddle less that of the reactants apart. It's negative where the saddle lies below the gas's level.", "eV": {"r²SCAN+rVV10": -5.47, "rev-vdW-DF2": -4.9, "RPBE": -1.77}, "agreement": "The slab's 2 methods with dispersion agree on the sign, and span 0.57 eV, or 10% of r²SCAN+rVV10's value. RPBE, without dispersion, has the same sign as r²SCAN+rVV10."}, {"quantity": "reverse barrier", "definition": "The energy of the saddle less that of the path's end.", "eV": {"r²SCAN+rVV10": 0.29, "rev-vdW-DF2": 0.2, "RPBE": 0.13}, "agreement": "The slab's 2 methods with dispersion span 0.09 eV, or 31% of r²SCAN+rVV10's value.", "zero_point_term_to_add_eV": {"r²SCAN+rVV10": 0.0}}, {"quantity": "adsorption energy", "definition": "The energy of the path's start less that of the reactants apart. It's negative where the gas binds, before it reacts. Only places near the reacting sites were searched.", "eV": {"r²SCAN+rVV10": -6.01, "rev-vdW-DF2": -5.41, "RPBE": -2.11}, "agreement": "The slab's 2 methods with dispersion agree on the sign, and span 0.60 eV, or 10% of r²SCAN+rVV10's value. RPBE, without dispersion, has the same sign as r²SCAN+rVV10."}, {"quantity": "reaction energy", "definition": "The energy of the path's end less that of the reactants apart. It's negative where the step releases energy. The product is the minimum in which this path ends, and may not be the lowest.", "eV": {"r²SCAN+rVV10": -5.76, "rev-vdW-DF2": -5.1, "RPBE": -1.9}, "agreement": "The slab's 2 methods with dispersion agree on the sign, and span 0.66 eV, or 11% of r²SCAN+rVV10's value. RPBE, without dispersion, has the same sign as r²SCAN+rVV10."}, {"quantity": "reaction energy to the lowest product found", "definition": "The same equation's energy, to the lowest product of a separate search over sites and conformers, which a learned potential proposed and DFT relaxed. No path to that product was calculated. This case's series take this value. Its route or site, before it relaxed: with the molecule's Co brought to a Mo atom bonded to ten Mo, and its C to a Mo atom bonded to ten Mo. In it C72 is bonded to O73, Mo52, Mo64 and Mo63.", "eV": {"r²SCAN+rVV10": -8.01, "rev-vdW-DF2": -7.22, "RPBE": -3.54}, "agreement": "The slab's 2 methods with dispersion agree on the sign, and span 0.79 eV, or 10% of r²SCAN+rVV10's value. RPBE, without dispersion, has the same sign as r²SCAN+rVV10."}], "notes": ["In the potential, 4 of the 16 paths that were found reached the product with no saddle.", "The first search's path had its top at -5.47 eV from the reactants apart in r²SCAN+rVV10, and a saddle at which none of the step's bonds was clearly changing. So the search was repeated from another seed. That gave a path whose saddles and end reach -5.47 eV, and whose last energy, with any further reactions, is -5.76 eV. It was less sound or not clearly better, so this record gives the first. The first's last energy is -5.76 eV.", "No rate is given, since the barrier or the vibrations that were calculated don't support one."], "states": {"about": "All of these are r²SCAN+rVV10's, unless a key names another method. An atom's number is its place in the cell, and a bonded neighbour is any atom within about 1.3 times the sum of the covalent radii, which at a saddle can be a mere contact. Energies count from the surface before the step, with any arriving gas far away. An imaginary wavenumber is from DFT's curvature along a direction that the optimiser's model gave, so its size is a lower limit. Stiff vibrations are the harmonic ones above 1300 cm⁻¹, of the atoms around the reacting bonds alone. Atoms' moments are Hirshfeld's. Where a molecule has no bound empty level, its LUMO is a state of its box. A d band's centre is taken from 10 eV below the Fermi level to 5 eV above. The dipole is the whole cell's, and is positive where its positive end is on top.", "in_order": [{"state": "the surface before the step", "is": "a minimum", "bonded_neighbours_Å": {"Mo52": "10 Mo at 2.65 to 3.14"}, "bader_charges_e": {"Mo52": -0.07}, "work_function_eV": 4.74, "d_band_centres_from_the_fermi_level_eV": {"Mo52": -0.34}, "dipole_e_Å": 0.08}, {"state": "the arriving gas", "is": "a molecule of Co₂C₁₂H₁₀O₆", "lengths_Å": {"Co71–C72": 1.78}, "stiff_vibrations_per_cm": [1537, 1620, 1656, 2080, 3228], "bonded_neighbours_Å": {"Co71": "C76 1.75, C72 1.78, C74 1.78, C70 1.94, C69 1.97, Co78 2.45", "C72": "O73 1.14, Co71 1.78"}, "bader_charges_e": {"Co71": 0.66, "C72": 1.01}, "homo_lumo_gap_eV": {"r²SCAN+rVV10": 2.75}}, {"state": "the path's start", "is": "a minimum", "energy_eV": -6.01, "lengths_Å": {"Co71–C72": 1.92, "Co71–Mo52": 2.61, "C72–Mo52": 2.32}, "stiff_vibrations_per_cm": [1625, 3224], "bonded_neighbours_Å": {"Mo52": "C76 2.09, C72 2.32, 10 Mo at 2.61 to 3.21, Co71 2.61", "Co71": "C76 1.84, C70 1.90, C72 1.92, C69 1.96, C74 2.00, Co78 2.45, Mo56 2.61, Mo52 2.61, Mo51 2.83", "C72": "O73 1.37, Co71 1.92, Co78 2.08, Mo51 2.17, Mo52 2.32, Mo63 2.40"}, "bader_charges_e": {"Mo52": 0.35, "Co71": 0.55, "C72": -0.17, "sum over the atoms from the gas": -3.6}, "work_function_eV": 4.28, "dipole_e_Å": 0.33, "other_bonds_since_the_reactants": "Mo49–C76, Mo49–O77, Mo50–C83, Mo50–O84, Mo51–Co71, Mo51–C72, Mo51–Co78, Mo51–C83 and 12 more formed"}, {"state": "the saddle", "is": "a saddle", "energy_eV": -5.47, "lengths_Å": {"Co71–C72": 2.91, "Co71–Mo52": 2.72, "C72–Mo52": 1.94}, "imaginary_wavenumber_per_cm": 31, "stiff_vibrations_per_cm": [1443, 1565, 3219], "bonded_neighbours_Å": {"Mo52": "C72 1.94, C76 2.11, 10 Mo at 2.65 to 3.32, Co71 2.72", "Co71": "C76 1.89, C74 1.91, C70 1.91, C69 1.94, Co78 2.47, Mo56 2.48, Mo52 2.72, Mo51 2.76", "C72": "O73 1.26, Mo52 1.94, Mo63 2.23, Mo64 2.25"}, "bader_charges_e": {"Mo52": 0.56, "Co71": 0.41, "C72": 0.11, "sum over the atoms from the gas": -3.8}, "moments_muB": {"cell": 0.39, "Mo52": 0.0, "Co71": 0.39, "C72": 0.0}, "work_function_eV": 4.58, "dipole_e_Å": 0.13, "other_bonds_since_the_reactants": "Mo49–O77, Mo50–C83, Mo50–O84, Mo51–Co71, Mo51–Co78, Mo51–C83, Mo52–C76, Mo53–C76 and 10 more formed"}, {"state": "the path's end", "is": "a minimum", "energy_eV": -5.76, "lengths_Å": {"Co71–C72": 3.42, "Co71–Mo52": 2.86, "C72–Mo52": 1.94}, "stiff_vibrations_per_cm": [1444, 1547, 3216], "bonded_neighbours_Å": {"Mo52": "C72 1.94, C76 2.06, 10 Mo at 2.67 to 3.39, Co71 2.86", "Co71": "C74 1.90, C70 1.91, C69 1.96, C76 1.99, Mo56 2.39, Mo51 2.74, Mo52 2.86, Mo55 3.00, Co78 2.47", "C72": "O73 1.25, Mo52 1.94, Mo64 2.21, Mo63 2.27"}, "bader_charges_e": {"Mo52": 0.61, "Co71": 0.38, "C72": 0.11, "sum over the atoms from the gas": -4.13}, "work_function_eV": 4.58, "dipole_e_Å": 0.13, "other_bonds_since_the_reactants": "Mo49–O77, Mo50–C83, Mo50–O84, Mo51–Co71, Mo51–Co78, Mo51–C83, Mo52–C76, Mo53–C76 and 14 more formed"}]}, "structures": {"about": "Positions in Å of the reacting groups and the atoms that hold them, with the vacuum along +z. The slab is periodic in its plane, so two bonded atoms may be printed a cell apart. The minima and saddles are r²SCAN+rVV10's.", "the path's start": "Mo49 3.64 5.16 12.69; Mo50 6.40 -2.59 12.68; Mo51 5.40 -0.07 12.84; Mo52 4.49 2.61 12.50; Mo53 6.40 5.18 12.62; Mo55 8.27 0.00 12.65; Mo56 7.24 2.62 12.74; Mo59 10.89 0.00 12.57; Mo60 10.01 2.57 12.58; Mo63 2.70 -0.03 12.58; Mo64 1.79 2.55 12.67; C65 4.71 4.03 17.78; C66 3.97 2.73 17.42; C67 3.71 1.91 18.69; C68 2.65 3.08 16.74; C69 4.90 1.96 16.53; C70 6.10 1.43 16.50; Co71 5.69 2.01 14.74; C72 4.11 1.06 14.18; O73 2.78 1.34 14.23; C74 7.53 1.35 14.32; O75 8.22 0.45 14.83; C76 5.43 3.68 14.02; O77 5.14 4.92 14.39; Co78 4.90 -0.09 15.72; C79 5.69 -0.96 17.03; O80 6.18 -1.53 17.89; C81 3.24 -0.60 16.11; O82 2.20 -0.95 16.43; C83 5.82 -1.34 14.53; O84 6.40 -2.39 14.84; H85 4.09 4.63 18.44; H86 4.93 4.62 16.88; H87 5.65 3.81 18.29; H88 4.65 1.66 19.19; H89 3.09 2.49 19.38; H90 3.18 0.98 18.46; H91 2.81 3.64 15.81; H92 2.08 2.18 16.49; H93 2.05 3.70 17.41; H94 7.01 1.29 17.06", "the saddle": "Mo49 3.66 5.14 12.68; Mo50 6.37 -2.57 12.71; Mo51 5.46 -0.14 12.89; Mo52 4.44 2.49 12.61; Mo53 6.41 5.16 12.62; Mo55 8.24 -0.01 12.60; Mo56 7.29 2.66 12.71; Mo59 10.90 0.01 12.56; Mo60 9.91 2.61 12.60; Mo63 2.75 -0.07 12.61; Mo64 1.65 2.61 12.63; C65 5.37 3.89 17.73; C66 4.50 2.65 17.42; C67 4.27 1.86 18.72; C68 3.16 3.11 16.86; C69 5.29 1.79 16.49; C70 6.50 1.23 16.45; Co71 6.05 1.86 14.70; C72 3.26 1.68 13.91; O73 2.24 1.23 14.49; C74 7.88 1.48 14.29; O75 8.67 0.62 14.73; C76 5.61 3.56 13.99; O77 5.19 4.78 14.35; Co78 5.31 -0.20 15.85; C79 5.90 -1.16 17.17; O80 6.30 -1.79 18.04; C81 3.58 -0.59 16.06; O82 2.55 -0.97 16.38; C83 6.05 -1.39 14.63; O84 6.62 -2.50 14.82; H85 4.85 4.53 18.44; H86 5.57 4.46 16.82; H87 6.33 3.59 18.17; H88 5.22 1.54 19.15; H89 3.75 2.48 19.44; H90 3.66 0.97 18.53; H91 3.29 3.64 15.92; H92 2.50 2.26 16.68; H93 2.67 3.78 17.56; H94 7.44 1.19 16.97", "the path's end": "Mo49 3.68 5.13 12.66; Mo50 6.36 -2.63 12.70; Mo51 5.50 -0.20 12.86; Mo52 4.48 2.38 12.70; Mo53 6.41 5.16 12.65; Mo55 8.07 0.00 12.62; Mo56 7.31 2.75 12.58; Mo59 10.90 -0.01 12.63; Mo60 9.90 2.61 12.66; Mo63 2.68 -0.06 12.63; Mo64 1.68 2.62 12.60; C65 6.13 3.87 17.54; C66 5.21 2.64 17.38; C67 5.12 1.91 18.73; C68 3.81 3.07 16.95; C69 5.87 1.70 16.42; C70 7.02 1.03 16.29; Co71 6.53 1.68 14.57; C72 3.16 1.72 13.96; O73 2.11 1.31 14.51; C74 8.35 1.61 14.03; O75 9.56 1.13 14.31; C76 5.73 3.40 13.98; O77 5.30 4.62 14.37; Co78 5.58 -0.21 15.85; C79 6.09 -1.23 17.16; O80 6.45 -1.90 18.02; C81 3.82 -0.38 16.12; O82 2.77 -0.64 16.47; C83 6.12 -1.48 14.62; O84 6.61 -2.63 14.80; H85 5.70 4.55 18.28; H86 6.23 4.40 16.60; H87 7.12 3.57 17.88; H88 6.10 1.58 19.07; H89 4.70 2.58 19.48; H90 4.47 1.03 18.65; H91 3.84 3.60 16.00; H92 3.15 2.21 16.85; H93 3.39 3.74 17.70; H94 7.98 0.89 16.76"}, "notes_on_the_results": {"doubts": ["Another proposed path, which might be lower, came to nothing in DFT. The path has a hump, at which no saddle was found.", "At the saddle none of the step's own bonds is clearly forming or breaking: each is either well beyond a bond's length or little changed by the unstable mode, in which O75 moves most. So it's either a very loose saddle or that of another motion on the way, such as a group's turning. Values that rest on it are this path's, and a better path may lie lower."]}, "run_times": ["search for the step's paths with the learned potential PET-MAD and D3(BJ), 2 runs (94 atoms): 4,244 to 6,418 s each on 16 vCPUs (AMD EPYC).", "first guesses at the step's saddles with the learned potential PET-MAD and D3(BJ), 2 runs (94 atoms): 456 to 464 s each on 16 vCPUs (AMD EPYC).", "searches for saddles and their ends with a learned potential, and not DFT, 6 runs (94 atoms): 35 to 387 s each on one shared H100.", "turning groups about their bonds, with no energies, 2 runs: 2 s each on 4 vCPUs (AMD EPYC, Intel Xeon).", "relaxations with a learned potential, and not DFT, 3 runs (94 atoms): 57 to 63 s each on one shared H100.", "checks of the proposed structures with the learned potential PET-MAD and D3(BJ), 3 runs (94 atoms): 30 to 679 s each on 8 vCPUs (AMD EPYC, Intel Xeon).", "r²SCAN+rVV10 relaxation in our DFT code, with the learned potential PET-MAD choosing the steps, 14 runs (64 to 94 atoms): 250 to 2,093 s each on 16 vCPUs (AMD EPYC, Intel Xeon).", "r²SCAN+rVV10 single point in our DFT code, with a search for lower electronic states, 20 runs (64 to 94 atoms): 926 to 4,132 s each on 16 vCPUs (AMD EPYC, Intel Xeon).", "r²SCAN+rVV10 relaxation of a molecule in our DFT code, with the learned potential PET-MAD choosing the steps (30 atoms): 80 s on 16 vCPUs (AMD EPYC).", "r²SCAN+rVV10 single point of a molecule in our DFT code, with a search for lower electronic states (30 atoms): 122 s on 16 vCPUs (AMD EPYC).", "r²SCAN+rVV10 search for saddles and their ends in our DFT code, with the learned potential PET-MAD choosing the steps, 2 runs (94 atoms): 29,777 to 32,021 s each on 16 vCPUs (Intel Xeon).", "search for the lowest product with the learned potential PET-MAD and D3(BJ) (94 atoms): 392 s on 16 vCPUs (Intel Xeon).", "r²SCAN+rVV10 relaxation in our DFT code, with the learned potential PET-MAD choosing the steps (94 atoms): 1,622 s on 32 vCPUs (Intel Xeon).", "r²SCAN+rVV10 single point in our DFT code, with a search for lower electronic states (94 atoms): 313 s on 32 vCPUs (AMD EPYC).", "rev-vdW-DF2 single point in our DFT code, with a search for lower electronic states (94 atoms): 349 s on 32 vCPUs (AMD EPYC 9755).", "RPBE single point in our DFT code, with a search for lower electronic states (94 atoms): 324 s on 32 vCPUs (AMD EPYC 9755).", "rev-vdW-DF2 single point of a molecule in our DFT code, with a search for lower electronic states (30 atoms): 30 s on 16 vCPUs (AMD EPYC).", "RPBE single point of a molecule in our DFT code, with a search for lower electronic states (30 atoms): 107 s on 16 vCPUs (Intel Xeon).", "rev-vdW-DF2 single point in our DFT code, with a search for lower electronic states (64 atoms): 528 s on 16 vCPUs (Intel Xeon).", "RPBE single point in our DFT code, with a search for lower electronic states (64 atoms): 389 s on 16 vCPUs (AMD EPYC).", "rev-vdW-DF2 single points on 3 structures in our DFT code, with a search for lower electronic states, 2 runs (94 atoms): 959 to 2,096 s each on 32 vCPUs (AMD EPYC, Intel Xeon).", "RPBE single points on 3 structures in our DFT code, with a search for lower electronic states, 2 runs (94 atoms): 809 to 1,027 s each on 32 vCPUs (AMD EPYC, Intel Xeon).", "r²SCAN+rVV10 force constants by finite differences in our DFT code, 8 runs (30 to 94 atoms): 329 to 4,838 s each on 16 vCPUs (Intel Xeon, Intel Xeon 6975P-C)."]}